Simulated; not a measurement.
{"formula": "CsBaMnS4", "space_group": "P2_1/m", "property": "magnetic ordering temperature, exchange couplings and magnons", "method": {"name": "r²SCAN+rVV10 fit to collinear orders' energies, with a classical Monte Carlo", "program": "The DFT code and UppASD 6.0.2", "known_error": "On insulators in our tests, it came within a quarter of the measured ordering temperature for 8 of 17, and was mostly too high."}, "notes": ["The couplings are from the energies of collinear orders, with the relaxed crystal held. 16 runs were made, in cells of up to 28 atoms. The k-meshes have 27 to 54 points.", "The Curie–Weiss temperature is much rougher than an ordering temperature, and can have the wrong sign where couplings compete.", "A coupling's neighbours are the number of such pairs that an atom of its first site has, on average.", "With the same couplings, quantum spins S would have mean-field and Curie–Weiss temperatures (S + 1)/S times as large as these classical ones.", "For Cr, Mn, Fe and Ni, r²SCAN's couplings are about 1.2 to 2.2 times too strong (judging by Alaei et al., arXiv:2504.15764). Classical spins order too low, which partly hides that in the temperature.", "The remaining notes are on the crystal's structure and ground state.", "Without a U, the gap in r²SCAN+rVV10 of a compound with moments on an open d shell can be several times too narrow.", "r²SCAN+rVV10 can choose the wrong magnetic order, or give one to a crystal that really has none."], "caution": "Some of these results are doubtful; see the notes after them.", "structure": {"cell": {"a": 6.478, "b": 6.774, "c": 9.806, "beta": 110.52}, "sites": [["Cs", "2e", 0.1522, 0.25, 0.4051], ["Ba", "2e", 0.2803, 0.25, 0.9749], ["Mn", "2e", 0.6582, 0.25, 0.7886], ["S", "2e", 0.8184, 0.25, 0.02], ["S", "2e", 0.881, 0.25, 0.6789], ["S", "4f", 0.4544, 0.0016, 0.739]], "relaxed_in": "r²SCAN+rVV10", "starting_structure": "a calculated one from the Alexandria database"}, "values": {"curie_temperature_K": 20, "mean_field_temperature_K": 38, "curie_weiss_temperature_K": 38, "model_keeps_the_order": true, "magnon_bandwidth_meV": 24, "mean_spins_with_what_they_induce_μB": {"Mn": 2.0}, "chief_couplings": [{"pair": "Mn–Mn", "distance_Å": 5.95, "neighbours": 2, "J_meV": -0.24}, {"pair": "Mn–Mn", "distance_Å": 6.23, "neighbours": 2, "J_meV": 2.84}, {"pair": "Mn–Mn", "distance_Å": 6.29, "neighbours": 2, "J_meV": 0.51}, {"pair": "Mn–Mn", "distance_Å": 6.48, "neighbours": 2, "J_meV": 2.56}, {"pair": "Mn–Mn", "distance_Å": 6.77, "neighbours": 2, "J_meV": -0.78}]}, "ground_state": {"method": "r²SCAN+rVV10", "program": "dft", "energy_above_hull_meV_per_atom": 61, "magnetic_order": "ferromagnetic"}, "notes_on_the_results": {"notes": ["They are fitted to E = −Σ J e·e over pairs of unit vectors, so a positive J favours parallel spins. There are 7 couplings, out to 9.4 Å, which take in those of longer bonds. Of the couplings, 2 are too small to tell from none, and taken as none. The fit has no separate term for one bond within that reach, at 9.08 Å, so its coupling is either missing or taken in by others. The fit misses the energies by 0.08 meV per spin, where those energies span 12 meV per spin.", "All of one atom's couplings add up to: Mn +9.79 meV.", "In the model this order is stable against every small turn, so no spiral, canting or other order lies lower.", "In one direction its order has next to no stiffness, since its layers or chains are hardly coupled or since couplings cancel, and a lone layer or chain of such spins never quite orders. So the Monte Carlo's figure is only an estimate: the temperature at which the order spreads across the finite sample that was simulated, or across one of its layers. Whether and where the real crystal orders would depend on its anisotropy and on quantum fluctuations, which are left out.", "The magnons are from linear spin-wave theory without anisotropy, and the long waves' energy doesn't go as the square of their wavevector, so no stiffness is given for them."]}, "run_times": {"this_property": ["r²SCAN+rVV10 single point, 16 runs (spin-polarised): from 11 s (14 atoms, 54 k-points) to 40 s (28 atoms, 36 k-points) on 16 vCPUs, summing to 7.2 min.", "UppASD, classical Heisenberg Monte Carlo temperature scan with the model's ground state and spin waves (2 spins and 10 couplings per cell, supercells of some thousands of spins): 23 s on 16 vCPUs (AMD EPYC).", "Together these used 2.0 vCPU-hours."]}}